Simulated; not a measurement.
{"formula": "InPS4", "space_group": "P2_1/c", "property": "relaxed structure and formation energy", "method": {"name": "r²SCAN+rVV10", "program": "dft", "known_error": "On layered crystals in our tests, it missed measured formation enthalpies by 0.08 eV per atom and volumes by 1.9% on average. Its competing phases and elements may have used any of our builds. Put on one zero, their energies agreed within 0.13 meV per atom in nine of ten, but about one magnetic run in fifty ended in another state."}, "notes": ["A learned potential took the relaxation's first steps, and DFT finished it. No distortion of lower symmetry was looked for, except any that an order of spins or orbitals brings, so the crystal may be unstable against one.", "The hull is built from a list of measured and predicted phases of these elements, in the same method. Most of those were relaxed by a learned potential and then loosely by DFT, which in a few left the potential's cell as it was.", "A label such as S1 counts that element's sites, in the structure's order.", "The formation energy is relative to fcc In, black P (measured enthalpies usually start from red P or else from white P, which lies higher) and orthorhombic S₈.", "The gap in r²SCAN+rVV10 is typically 20 to 30% too narrow, by our tests."], "structure": {"cell": {"a": 8.393, "b": 8.218, "c": 11.914, "beta": 134.8}, "sites": [["In", "4e", 0.1212, 0.0238, 0.3812], ["P", "4e", 0.1554, 0.2574, 0.6495], ["S", "4e", 0.1827, 0.7597, 0.982], ["S", "4e", 0.2351, 0.2146, 0.0224], ["S", "4e", 0.2814, 0.0446, 0.7764], ["S", "4e", 0.3035, 0.034, 0.2848]], "relaxed_in": "r²SCAN+rVV10", "before_relaxation": {"source": "a guess, made by putting other elements into another crystal's structure, and relaxing or resizing it with learned potentials", "space_group": "P2_1/c", "cell": {"a": 8.671, "b": 8.277, "c": 12.221, "beta": 132.3}, "sites": [["In", "4e", 0.0861, 0.0446, 0.3613], ["P", "4e", 0.1521, 0.2492, 0.6531], ["S", "4e", 0.1607, 0.7419, 0.9607], ["S", "4e", 0.2194, 0.2138, 0.0233], ["S", "4e", 0.2798, 0.038, 0.7722], ["S", "4e", 0.2884, 0.0492, 0.2848]]}}, "values": {"formation_energy_eV_per_atom": -0.468, "energy_above_hull_meV_per_atom": 24, "cohesive_energy_eV_per_atom": 3.55, "band_gap_eV": 2.16, "gap_is_direct": true, "least_direct_gap_eV": 2.16, "density_g_per_cm3": 3.12, "volume_Å3_per_atom": 24.29, "magnetic_order": "none", "dimensions_of_bonding": 2, "is_polar": false, "nearest_neighbours_Å": {"P–S": 2.05, "In–S": 2.47}, "neighbours": {"In": "4 S at 2.47 to 2.51 Å [InS₄, with angles of 82 to 129°]", "P": "4 S (2 at 2.05 and 2 at 2.06 Å)", "S1": "1 P at 2.06 Å and 1 In at 2.50 Å (P–S–In 85°)", "S2": "1 P at 2.05 Å and 1 In at 2.47 Å (P–S–In 104°)", "S3": "1 P at 2.05 Å and 1 In at 2.51 Å (P–S–In 85°)", "S4": "1 P at 2.06 Å and 1 In at 2.48 Å (P–S–In 99°)"}, "lowest_mixture_of_other_formulas": [{"formula": "In4(P2S6)3", "space_group": "P2_1/c", "share_of_atoms": 0.778, "formation_energy_eV_per_atom": -0.495, "structure_is_from": "the Materials Project"}, {"formula": "In2S3", "space_group": "I4_1/amd", "share_of_atoms": 0.139, "formation_energy_eV_per_atom": -0.772, "structure_is_from": "the Materials Project"}, {"formula": "S", "share_of_atoms": 0.083}], "energy_above_that_mixture_meV_per_atom": 24}, "measured": ["Measured on InPS4 (I-4): band gap 3.44 eV.", "Measured on InPS4 (tetragonal, I-4): density 3.177 g/cm³ (calculated from X-ray cell).", "Measured on InPS4 (tetragonal, I-4): density 3.16 g/cm³.", "Measured on InPS4 (I-4): volume 23.87 Å³/atom (diffraction)."], "notes_on_the_results": {"notes": ["Through its 4 S, In shares an edge with 1 P, and corners with 2 P. Through its 4 S, P shares an edge with 1 In, and corners with 2 In.", "The strongest bonds, judged by their lengths, form layers, and the shortest contact between those is In–S at 3.51 Å.", "Another structure of this formula, a measured one (COD 2106498) in space group I-4, lies 23 meV per atom below the crystal. That structure has a formation energy of −0.492 eV per atom and 24.1 Å³ per atom, and is listed with 6 atoms in its primitive cell. On its own mesh of k-points, that structure's gap is 2.9 eV in r²SCAN+rVV10.", "No moments survive from a start with parallel spins.", "The band gap is direct, at the zone-boundary point k = (0.5, 0, −1). Here k is in the reciprocal axes of the conventional cell."]}, "run_times": {"relaxation_and_ground_state": ["The learned potential PET-MAD, first guess at the structure, which DFT may not use (24 atoms): 11 s on 4 vCPUs (AMD EPYC).", "r²SCAN+rVV10 single point (24 atoms, 3×3×3 k-mesh, spin-polarised): 11 s on 16 vCPUs (AMD EPYC).", "r²SCAN+rVV10 relaxation, 2 runs (24 atoms): 16 s (90 k-points, 2 steps) and 23 s (3×3×3 k-mesh, 10 steps) on 16 vCPUs (AMD EPYC).", "r²SCAN+rVV10 single point with band energies, 2 runs (24 atoms, 3×3×3 k-mesh): 11 s (bands at 17 k-points) and 16 s (bands at 54 k-points) on 16 vCPUs (AMD EPYC).", "Together these used 21 vCPU-minutes."]}}